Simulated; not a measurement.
{"property": "core-level binding energies and their shifts (XPS)", "surface": "bare C54-TiSi₂(001)", "species": "Si2H6 (disilane), adsorbed whole. 1 of its Si is bonded to 1 Si and 1 Ti of the surface; 3 of its H are each bonded to 1 Ti of the surface; 1 of its Si is bonded to 2 Si and 2 Ti of the surface.", "structure_from": "r²SCAN+rVV10 in our DFT code relaxed it, after a search with a learned potential. It's the lowest structure found in which the adsorbate stays whole, but the search also met a lower product of a reaction. In that functional it lies at -1.66 eV from the clean slab and the free adsorbate.", "series": ["Core levels after adsorption of Si2H6 on bare silicides and aluminides, changing the compound"], "slab": "The slab was cut from the bulk crystal, with 4 atomic layers. The lowest 2 are held at the bulk's places. Here its cell has 32 Ti, 66 Si and 6 H in all, on 1.57 nm², which makes 0.64 of the added species per nm². This four-layer slab takes a slight (2×1) distortion, which is calculated and not a measured one. The clean face is metastable, as a rearranged form of a slab of 96 atoms lies about 1.1 eV lower in r²SCAN+rVV10.", "definition": "A binding energy is the energy that takes one electron out of that atom's core shell, with the other electrons relaxed and the nuclei held, as in the main line of an X-ray photoelectron spectrum (XPS). It counts from the Fermi level. For a shift from a gas, the clean face's work function is added. A shift is this line less the other, so that a positive one is a higher binding energy. Its initial-state part is the change in the depth of the shell's Kohn–Sham level without a hole, and its final-state part is the rest, which is negative where the hole is better screened. Satellites, multiplets and vibrations are left out.", "method": "Plane-wave PAW DFT in VASP 6.6.1, in r²SCAN, RPBE and PBEsol, all on that one structure, with a cutoff of 450 eV, real-space projectors, Gaussian smearing of 0.15 eV, a Γ-centred 3×3 mesh, and the Coulomb kernel cut off across the vacuum. The PAW files are Ti_sv, Si_GW and H. Each energy is the difference of two self-consistent total energies, with and without the hole (ΔSCF). The hole is spherical and has no spin, and the rest of the core is frozen. The runs have no spin. The electron goes to the Fermi level. Our own classical correction, for a charge and its mirror image with the calculated dipole, takes out the repulsion of the hole's periodic images. Charges are Bader's, from critic2, and count the hole's own. They're only a rough guide to a shift, since a hole makes its atom's basin swell, and the border between two atoms of one element moves easily. So a species' gain of Bader electrons overstates what the hole draws from the slab, most of all where its atom is bonded to the surface. A bond here is a distance within about 0.4 Å of the sum of two covalent radii. For H that is 0.3 Å, but one of the species' that bridges to the surface stays bonded until it's about a fifth further off than in the free molecule.", "scale": "The calculation gives only differences, so each functional is made to match one measured line of each element, which no shift depends on: Si 2p3/2 at 107.1 eV in SiH4 gas (our estimate from the 107.3 eV that Ozaki et al., 2016 give for Si 2p, which we take for the doublet's centre); Ti 2p3/2 at 453.8 eV from the Fermi level in titanium (as given by the X-Ray Data Booklet).", "known_errors": "Our lab check was on faces of metals, clean and with atoms or small molecules. r²SCAN missed 19 measured shifts of the substrate's own top atoms by 0.07 eV on average, or 20% of their mean size (RPBE by 0.06 eV and PBEsol by 0.06 eV), and by 0.1 at most, and had the right sign in 15 of the 15 of 0.2 eV or more. It missed 34 binding energies by 0.20 eV on average, or 0.05% (RPBE by 0.26 eV and PBEsol by 0.27 eV), and by 0.7 at most. In a change of those from one species or surface to another it missed by 0.29 eV, or 23% of the changes' mean size. That met our own marks. It had no case like this one, with such a species on this sort of substrate, so these values' errors may be larger. The scale of Ti is set in a metallic crystal, and carries over to other materials less well. On such scales r²SCAN's binding energies of gases were off from measurements by -0.1 to +0.1 eV for Sn, -1.2 to -0.3 eV for Ti, -1.1 to -0.3 eV for Cr, +0.3 to +0.4 eV for Fe and +0.2 to +0.9 eV for Co (at most 0.3%), and no other element was tested. A distance between such a line and another element's has that error too, and shifts between like compounds should be surer. On the molecules by which we chose the PAW files, r²SCAN's shifts differed on average from those of all-electron PySCF, whose whole core relaxes, by 0.18 eV for Si (7%; 6 molecules; 0.11 eV in the final-state part alone) and 0.09 eV for Ti (3%; 3 molecules; 0.10 eV in the final-state part alone). In tests on Al, Cu or Ru, a line moved by 0.02 eV on average and 0.07 at most with the holes twice as far apart, at the same coverage (6 holes, in PBEsol); by 0.01 eV on average and 0.02 at most with a finer k-mesh (6 holes, in PBEsol); by 0.04 eV on average and 0.14 at most with a cutoff of 600 eV and exact projectors (6 holes, in r²SCAN). At the top of a tall species the holes' distance moved one by 0.11 eV. No thicker slab of a metal was tested. No shift of a surface species from a free molecule was checked against measurements, and such a one also has the error of the face's vacuum level. The lines are for this coverage, and include the field of the species in the other cells. In three PBEsol tests outside metals, a quarter of the coverage moved a line by 0.14 to 0.37 eV, or 14 to 27% of the species' change to the vacuum level. A line also depends on its structure: bonds 0.02 Å shorter moved one molecule's Hf 4f by 0.22 eV.", "doubts_on_the_structure": ["It counts as whole, but has 1 Si–Si and 1 Si–H bonds stretched by over 18%, and so has gone part of the way to a reaction."], "substrate": {"about": "Its own lines are of a hole in a supercell of 108 atoms of the bulk crystal, at the slab's calculated lattice. The scales' crystals have lattices of their own, so even a pure metal's line can differ a little from the one that sets its scale.", "binding_energy_eV": {"Ti 2p3/2": {"r²SCAN": 453.35, "RPBE": 453.39, "PBEsol": 453.36}, "Si 2p3/2": {"r²SCAN": 98.97, "RPBE": 99.08, "PBEsol": 99.16}}, "clean_face's_work_function_eV": {"r²SCAN": 3.76, "RPBE": 3.66, "PBEsol": 3.84}, "work_function_with_the_species_in_r²SCAN_eV": 4.03}, "lines": [{"line": "Si 2p3/2", "atom": "Si1", "which_is": "Si in Si2H6, bonded to 3 H, and to 2 Si and 2 Ti of the surface", "atoms_like_it_with_itself": 1, "bond_lengths_ang": {"H": [1.49, 1.75, 1.76], "surface Si": [2.36, 2.39], "surface Ti": [2.9, 2.92]}, "height_over_the_clean_face's_outermost_heavy_atom_ang": 1.8, "binding_energy_eV": {"r²SCAN": 99.81, "RPBE": 99.84, "PBEsol": 99.9}, "shifts": [{"from": "the substrate's own line", "eV": {"r²SCAN": 0.84, "RPBE": 0.77, "PBEsol": 0.74}, "initial-state_part_in_r²SCAN_eV": 0.6, "final-state_part_in_r²SCAN_eV": 0.24}, {"from": "free Si2H6's Si bonded to 3 H and Si", "eV": {"r²SCAN": -3.01, "RPBE": -3.07, "PBEsol": -2.88}, "initial-state_part_in_r²SCAN_eV": 0.32, "final-state_part_in_r²SCAN_eV": -3.33}], "in_r²SCAN": {"bader_charge_without_and_with_the_hole_e": [1.08, -0.01], "species'_gain_of_bader_electrons_with_the_hole": 1.39, "correction_for_the_hole's_images_already_included_eV": 0.0}}, {"line": "Si 2p3/2", "atom": "Si2", "which_is": "Si in Si2H6, bonded to 3 H, and to Si and Ti of the surface", "atoms_like_it_with_itself": 1, "bond_lengths_ang": {"H": [1.49, 1.49, 1.61], "surface Si": [2.42], "surface Ti": [2.59]}, "height_over_the_clean_face's_outermost_heavy_atom_ang": 2.2, "binding_energy_eV": {"r²SCAN": 99.95, "RPBE": 99.95, "PBEsol": 99.96}, "shifts": [{"from": "the substrate's own line", "eV": {"r²SCAN": 0.98, "RPBE": 0.87, "PBEsol": 0.8}, "initial-state_part_in_r²SCAN_eV": 0.46, "final-state_part_in_r²SCAN_eV": 0.52}, {"from": "free Si2H6's Si bonded to 3 H and Si", "eV": {"r²SCAN": -2.87, "RPBE": -2.96, "PBEsol": -2.81}, "initial-state_part_in_r²SCAN_eV": 0.18, "final-state_part_in_r²SCAN_eV": -3.05}], "in_r²SCAN": {"bader_charge_without_and_with_the_hole_e": [1.61, 0.63], "species'_gain_of_bader_electrons_with_the_hole": 1.0, "correction_for_the_hole's_images_already_included_eV": -0.01}}, {"line": "Ti 2p3/2", "atom": "Ti3", "which_is": "surface Ti bonded to H and 8 Si, and to Si of the species", "atoms_like_it_with_itself": 3, "bond_lengths_ang": {"H": [1.87], "Si": "2.63 to 2.80", "species Si": [2.9]}, "height_over_the_clean_face's_outermost_heavy_atom_ang": 0.1, "binding_energy_eV": {"r²SCAN": 453.9, "RPBE": 453.89, "PBEsol": 453.84}, "shifts": [{"from": "the substrate's own line", "eV": {"r²SCAN": 0.55, "RPBE": 0.5, "PBEsol": 0.48}, "initial-state_part_in_r²SCAN_eV": 0.79, "final-state_part_in_r²SCAN_eV": -0.24}], "in_r²SCAN": {"bader_charge_without_and_with_the_hole_e": [1.31, 0.91], "range_of_the_like_atoms'_initial-state_shifts_from_this_one_eV": [-0.28, 0.03], "correction_for_the_hole's_images_already_included_eV": 0.0}}, {"line": "Si 2p3/2", "atom": "Si4", "which_is": "surface Si bonded to 2 Si and 4 Ti, and to 2 Si of the species", "atoms_like_it_with_itself": 1, "bond_lengths_ang": {"Si": [2.52, 2.6], "Ti": [2.58, 2.7, 2.77, 2.86], "species Si": [2.39, 2.42]}, "height_over_the_clean_face's_outermost_heavy_atom_ang": 0.1, "binding_energy_eV": {"r²SCAN": 99.53, "RPBE": 99.59, "PBEsol": 99.66}, "shifts": [{"from": "the substrate's own line", "eV": {"r²SCAN": 0.55, "RPBE": 0.52, "PBEsol": 0.5}, "initial-state_part_in_r²SCAN_eV": 0.48, "final-state_part_in_r²SCAN_eV": 0.07}], "in_r²SCAN": {"bader_charge_without_and_with_the_hole_e": [-0.26, -1.19], "correction_for_the_hole's_images_already_included_eV": 0.0}}, {"line": "Si 2p3/2", "atom": "Si5", "which_is": "surface Si bonded to 2 Si and 4 Ti, and to Si of the species", "atoms_like_it_with_itself": 1, "bond_lengths_ang": {"Si": [2.52, 2.56], "Ti": [2.61, 2.62, 2.75, 2.8], "species Si": [2.36]}, "height_over_the_clean_face's_outermost_heavy_atom_ang": 0.0, "binding_energy_eV": {"r²SCAN": 99.05, "RPBE": 99.14, "PBEsol": 99.23}, "shifts": [{"from": "the substrate's own line", "eV": {"r²SCAN": 0.07, "RPBE": 0.06, "PBEsol": 0.08}, "initial-state_part_in_r²SCAN_eV": 0.13, "final-state_part_in_r²SCAN_eV": -0.06}], "in_r²SCAN": {"bader_charge_without_and_with_the_hole_e": [-0.45, -1.24], "correction_for_the_hole's_images_already_included_eV": 0.0}}], "agreement_of_the_functionals": {"shifts_whose_sign_they_agree_on": 6, "shifts_whose_sign_they_disagree_on": 0, "other_shifts_within_0.1_eV_of_zero_in_one_or_more": 1, "their_mean_span": "0.11 eV, or 8% of the shifts' mean size"}, "clean_face's_top_atoms'_binding_energies_in_r²SCAN_eV": ["Si bonded to 2 Si and 4 Ti, 0.1 Å deep: 99.04", "Ti bonded to 8 Si, 0.1 Å deep: 453.74", "Ti bonded to 10 Si, 2.2 Å deep: 453.35", "Ti bonded to 10 Si, 2.1 Å deep: 453.68", "Si bonded to 2 Si and 5 Ti, 2.2 Å deep: 99.11"], "structure": {"about": "In Å, with z along the outward normal. The atoms with lines are numbered, and the rest of the species and the slab's nearest atoms follow.", "cell_ang": [[12.547, 0.0, 0.0], [-1.763, 12.492, 0.0], [0.0, 0.0, 20.0]], "atoms": ["Si1 0.00 0.00 0.00", "Si2 -0.96 2.65 0.33", "Ti3 2.17 0.80 -1.75", "Si4 -0.51 1.53 -1.77", "Si5 0.46 -1.42 -1.83", "H 0.22 2.96 1.19", "H -1.53 4.13 0.05", "H -2.06 2.07 1.16", "H 1.65 0.60 0.04", "H -1.68 -0.49 0.04", "H 0.08 -0.22 1.47", "Ti -2.21 -0.76 -1.74", "Ti -1.42 3.95 -1.86", "Si 0.83 -2.58 -4.03", "Si -0.89 2.64 -4.00", "Si 3.01 -1.71 -1.90", "Si -3.10 1.65 -1.93", "Ti -0.03 0.02 -3.95", "Ti 1.35 -3.89 -1.90", "Si 1.43 3.32 -1.91", "Si 1.72 2.09 -4.01", "Si 2.69 -0.48 -4.00", "Si -1.33 -3.43 -1.85", "Si 4.02 2.82 -1.85", "Si 4.91 0.34 -1.87", "Si -1.78 -2.07 -3.97", "Si -0.51 -5.89 -1.83", "Si -4.12 4.67 -1.92", "Si -2.73 0.50 -4.02", "Si 2.08 -6.40 -1.92", "Ti 4.48 1.58 -4.05"]}, "run_times": ["the ground state of a slab in VASP, in PBEsol and then RPBE and then r²SCAN (104 atoms): 2,559 s on 16 vCPUs (AMD EPYC).", "a core hole of a slab in VASP, in PBEsol and then RPBE and then r²SCAN, 5 runs (104 atoms): 2,169 to 4,354 s each on 16 vCPUs (AMD EPYC, Intel Xeon)."]}